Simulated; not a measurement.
{"formula": "La4SiO8", "space_group": "Pnma", "property": "point defect", "of": {"defect": "Cl on O's site", "site": ["O", "8d", 0.0043, 0.5148, 0.26]}, "method": {"name": "HSE06 supercell at one k-point, with the atoms held where r²SCAN left them after a search in PBEsol, and corrected for its size", "program": "VASP 6.6.1, with our DFT code for the band gap and the permittivities, and pydefect 0.10.1 for the correction"}, "notes": ["Only the nearest neighbours are listed, so longer bonds may be left out.", "The remaining notes are on the crystal's structure and ground state.", "The gap in r²SCAN is typically 20 to 30% too narrow, by our tests."], "caution": "Some of these results are doubtful; see the notes after them.", "structure": {"cell": {"a": 18.127, "b": 7.642, "c": 5.795}, "sites": [["La", "4c", 0.0095, 0.25, 0.0124], ["La", "4c", 0.2185, 0.25, 0.0275], ["La", "8d", 0.1053, 0.0085, 0.514], ["Si", "4c", 0.3082, 0.25, 0.4927], ["O", "4c", 0.1166, 0.25, 0.2592], ["O", "4c", 0.1246, 0.25, 0.7688], ["O", "4c", 0.3386, 0.25, 0.7605], ["O", "4c", 0.3764, 0.25, 0.3014], ["O", "8d", 0.0043, 0.5148, 0.26], ["O", "8d", 0.2409, 0.5747, 0.9328]], "relaxed_in": "r²SCAN", "starting_structure": "a guess, made by putting other elements into another crystal's structure, and relaxing or resizing it with learned potentials"}, "values": {"host_band_gap_eV": 5.7, "stable_charges": null, "transition_levels": null}, "ground_state": {"method": "r²SCAN", "program": "our DFT code", "energy_above_hull_meV_per_atom": 0, "magnetic_order": "none"}, "notes_on_the_results": {"notes": ["Charges from +1 to −1 were calculated, in a supercell of 104 atoms whose images lie 9.6 Å apart. There, at one mean-value k-point, away from Γ, VASP relaxed twelve defect structures with PBEsol, and then, with r²SCAN, the best at each charge that the defect held. A relaxation stops, often at its first step in the second functional, once it is predicted to gain under 4 meV more in the first or 8 meV in the second, and that gain is counted. One that runs out of steps may have up to 50 meV left. The size correction (after Kumagai and Oba) uses a static permittivity of 15.2 to 19.7 by axis. Of three sites it is on the one that is lowest at a charge of +1, by 0.45 and 1.26 eV in PBEsol. Its other charges were started only there, and on another site its levels may differ. Of the six sites that O has, only three were calculated.", "VASP then ran HSE06 on two of the defect's structures and on the perfect cell, with the atoms held. Those are the states that were stable in r²SCAN or might become so, and the hybrid hasn't tested any other charge. The valence-band top is the perfect cell's highest level, moved by r²SCAN's step from its k-point to the true top, and the gap of 5.7 eV is HSE06's by our DFT code.", "A charge of −1 isn't counted, since its last carriers are probably the band's own, which only so small a cell holds near the defect.", "As the Fermi level rises through the gap, the defect's charge seems to go from +1 to −1. (+1/−1) isn't settled: at a charge of 0, the search for a trapped electron found only one that has at most a quarter of its orbital on any one atom, and whose depth this method can't give. Such a carrier can still be a small polaron that one atom shares with its neighbours. By r²SCAN or r²SCAN+rVV10, with the self-interaction taken out, most that we examined had over two thirds of their orbital on seven atoms. Whatever that state's energy, the charges +1 and −1 cross 5.15 eV above the valence-band top and 0.55 eV below the conduction-band bottom, so the donor level is at least that deep. The charge of −1 may not be stable at all, since the state at a charge of 0 may lie lower.", "Counting from the valence-band top, the study from r²SCAN's energies, in the same gap, has (+1/−1) unsettled at 5.48 eV. Not all of that study's levels are settled.", "At a charge of +1, it has 4 La at 2.67 to 2.89 Å and 5 O at 2.80 to 3.16 Å, where O had 4 La at 2.36 to 2.48 Å and 4 O at 2.80 to 3.03 Å, and lies 0.4 Å off the site. At a charge of −1, it has 4 La at 2.68 to 2.91 Å and 5 O at 2.83 to 3.16 Å, where O had 4 La at 2.36 to 2.48 Å and 4 O at 2.80 to 3.03 Å, and lies 0.5 Å off the site.", "Much of the conduction-band bottom lies on La, whose 4f levels r²SCAN misplaces, so the defect's levels are less sure than usual. At a charge of −1 the extra electrons spread widely from each of the search's usual starting structures that settled in PBEsol, whose conduction band lies too low. A DX centre isn't ruled out.", "HSE06 often makes so wide a gap too narrow, by a few tenths of an eV or, in the widest, by over 2 eV, so levels may lie further from one edge or both than is given, and one just inside the true gap may be missed."], "on_the_method": {"known_error": "Twenty donors' levels were 0.13 eV from measured ones on average, but the eight deeper than 0.1 eV were 0.3 off and the worst 1.2."}}, "run_times": {"this_property": ["Our DFT code, r²SCAN single point (52 atoms, 12 k-points): 14 s on 4 vCPUs (AMD EPYC).", "Our DFT code, HSE06 single point with band energies (52 atoms, 8 k-points, bands at 2 k-points): 5.4 min on 32 vCPUs (AMD EPYC).", "Our DFT code, r²SCAN single point with band energies (52 atoms, 30 k-points, bands at 4 k-points): 11 s on 16 vCPUs (AMD EPYC).", "Our DFT code, r²SCAN DFPT Γ-point phonons, permittivity and Born charges with their ground state (52 atoms, 12 k-points, further k-points of its own for the field's response): 3.9 min on 16 vCPUs (Intel Xeon).", "pydefect, finite-size charge corrections, 22 runs: 2 to 6 s each on 4 vCPUs, summing to 72 s.", "Its runs, timed or not, include those on the perfect crystal, and the semilocal search for the defect's structures."]}}